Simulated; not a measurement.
{"material": "amorphous C₅₄H₄₆ at 1.783 g/cm³", "nominal_atomic_percent": {"C": 54.0, "H": 46.0}, "how_its_cells_were_made": "Learned potentials (NEPs) cooled 6 melts of about 148 atoms (starting temperature 4000 K) at 8.8 to 35 K/ps, at the stated density. Of several coolings of each, the amorphous one of lowest energy was annealed by the learned potential PET-MAD. The amorphous ones were 6 from NEP89. VASP, in r²SCAN+rVV10 without spin, then relaxed each glass's atoms at 0 K. Springs hindered gas molecules from forming while it was hot. The density is an input. So fast a quench leaves far more dangling bonds than a real film has, and the composition may really crystallise or unmix.", "remarks": ["Some of these results are doubtful; see the notes after them."], "cell": "Number 3 of 6. One cell's values scatter about the glass's.", "atoms_in_the_cell": {"C": 80, "H": 68}, "structure": {"method": "A learned potential's quench, last relaxed in r²SCAN+rVV10 by our DFT code.", "cubic_cell_side_angstrom": 9.86, "positions_angstrom": {"C": [[1.1, 8.02, 6.39], [9.16, 4.3, 2.77], [3.69, 3.93, 6.29], [7.89, 2.16, 3.05], [4.33, 7.23, 0.71], [3.13, 9.12, 7.35], [8.37, 5.7, 8.43], [8.68, 1.71, 0.75], [3.19, 8.03, 5.18], [0.45, 7.4, 5.32], [6.13, 0.43, 5.11], [6.96, 5.46, 2.35], [9.63, 2.55, 4.7], [7.78, 1.85, 6.66], [1.25, 7.03, 4.18], [4.9, 5.96, 7.06], [2.62, 2.34, 4.17], [0.15, 3.45, 5.87], [6.13, 6.08, 7.9], [5.1, 0.41, 8.16], [4.25, 5.61, 4.63], [3.45, 3.06, 8.96], [6.9, 2.5, 4.17], [3.79, 6.38, 3.41], [2.52, 9.33, 8.59], [3.54, 5.42, 2.25], [9.65, 7.4, 2.14], [2.46, 1.35, 1.77], [2.74, 9.84, 1.2], [4.23, 4.64, 7.34], [8.06, 4.95, 5.64], [7.72, 6.38, 5.99], [7.38, 6.29, 7.45], [3.02, 2.71, 6.55], [5.22, 6.12, 5.61], [9.19, 2.87, 3.26], [0.71, 6.46, 2.89], [4.87, 4.85, 9.82], [0.3, 5.07, 3.16], [4.62, 0.43, 9.45], [8.69, 0.99, 7.15], [8.16, 8.79, 5.84], [2.62, 1.91, 5.53], [9.23, 3.11, 0.36], [7.46, 4.68, 9.21], [6.17, 5.55, 9.33], [6.71, 1.76, 5.6], [2.46, 5.84, 0.01], [2.16, 1.23, 3.24], [5.05, 9.48, 5.84], [7.35, 9.42, 4.68], [6.61, 0.48, 1.49], [8.75, 7.42, 5.36], [2.45, 8.39, 6.32], [7.68, 1.53, 1.87], [8.1, 4.69, 1.81], [7.92, 3.19, 7.27], [7.2, 3.51, 8.33], [7.35, 9.1, 1.0], [8.21, 4.2, 0.56], [5.53, 1.13, 0.6], [3.82, 5.82, 0.76], [4.46, 8.6, 5.0], [7.42, 8.79, 9.39], [1.01, 9.09, 8.7], [2.64, 7.2, 4.18], [8.92, 4.15, 6.62], [2.56, 2.48, 7.94], [4.2, 4.14, 8.68], [9.52, 5.07, 7.67], [6.43, 6.55, 5.22], [3.09, 4.19, 2.54], [3.65, 4.42, 4.93], [3.02, 3.63, 3.87], [9.23, 9.63, 6.52], [0.23, 8.65, 7.43], [5.58, 2.21, 3.6], [3.29, 9.82, 9.67], [5.25, 0.99, 3.97], [4.45, 9.63, 7.12]], "H": [[5.88, 2.35, 6.01], [0.08, 2.39, 2.63], [3.37, 1.91, 1.66], [1.86, 9.2, 1.28], [0.6, 1.88, 4.62], [2.59, 6.05, 8.81], [6.08, 0.83, 7.96], [4.54, 7.09, 3.1], [1.84, 6.64, 0.42], [3.49, 9.41, 1.87], [9.55, 1.05, 0.91], [6.56, 6.76, 4.17], [7.1, 4.46, 5.6], [2.3, 1.45, 8.13], [8.72, 7.61, 2.65], [2.81, 3.57, 1.71], [1.92, 4.9, 0.11], [6.48, 8.41, 9.0], [0.06, 0.14, 5.75], [8.87, 1.9, 5.08], [0.93, 4.18, 5.62], [5.12, 2.85, 2.87], [8.36, 9.17, 1.38], [6.12, 0.16, 2.4], [6.4, 2.84, 8.63], [0.34, 4.55, 8.34], [5.26, 7.38, 1.25], [0.62, 2.76, 6.56], [0.82, 8.33, 9.46], [8.76, 6.41, 9.17], [7.44, 8.55, 6.63], [4.93, 8.44, 4.05], [1.61, 3.04, 8.04], [9.37, 7.91, 7.77], [0.25, 5.84, 7.18], [7.17, 6.52, 2.44], [6.05, 1.87, 0.0], [2.18, 0.95, 5.75], [7.07, 3.54, 4.34], [6.73, 5.09, 3.34], [9.53, 3.02, 9.18], [4.42, 0.44, 3.58], [9.32, 1.4, 7.94], [8.51, 4.94, 4.65], [6.92, 8.23, 1.51], [1.0, 4.6, 3.83], [6.99, 8.62, 4.04], [4.47, 7.56, 9.54], [6.05, 5.35, 1.77], [6.42, 6.38, 0.12], [0.56, 0.14, 9.11], [8.16, 8.03, 9.23], [4.94, 1.73, 1.29], [9.41, 7.0, 1.16], [7.7, 9.65, 8.78], [2.63, 0.32, 3.62], [1.1, 1.0, 3.36], [1.59, 6.37, 2.26], [4.18, 6.76, 7.32], [8.21, 1.33, 9.71], [3.39, 2.69, 0.1], [3.58, 7.85, 1.17], [5.16, 4.07, 0.67], [1.68, 1.87, 1.21], [8.49, 7.3, 4.31], [8.01, 0.15, 4.05], [0.27, 3.35, 0.93], [0.29, 8.37, 2.02]]}}, "density": {"method": "It's an input.", "g_per_cm3": 1.78}, "pressure": {"method": "The static pressure at that density, in r²SCAN+rVV10 by our DFT code.", "known_error": "It was within 1.5 GPa of VASP's in 19 films. It depends on the quench, and isn't a prediction of a deposited film's stress.", "gpa": 5.7}, "thermal_conductivity": {"method": "Calculated by the harmonic theory of Allen and Feldman, in r²SCAN+rVV10 without spin, by our plane-wave PAW DFT code. That relaxed the cell's atoms again at its volume, to 0.003 eV/Å, and found its force constants by perturbation theory, at 500 eV and the k-point (¼, ¼, ¼). They were interpolated to 4×4×4 wavevectors, with the long-ranged forces of the Born charges. A mode's diffusivity sums its couplings to the others by the heat flux, and we gave that sum's delta function a Gaussian's standard deviation of 2.5 meV, which is four spacings of the lower half of the modes. The modes have Bose–Einstein statistics, and the structure is frozen at every temperature. Anharmonicity, the long free paths of sound waves, any electrons' heat and a film's interfaces are left out.", "known_error": "It failed its check, and can read far too low. For 17 films of silicon nitride, silicon and carbon at room temperature, it gave a median 0.7 of the measured value, and 0.4 to 1.0 for eight in ten. It told them apart no better than one constant does. Hydrogenated silicon came out at a third of the measured value, and a bulk diamond-like carbon at under a tenth. Three carbon films read 0.8 to 1.5 at room temperature, and 0.4 to 0.9 at 100 K.", "at_300_k_w_per_m_k": 0.914, "along_x_y_and_z_at_300_k_w_per_m_k": [0.8, 0.78, 1.16], "by_temperature_w_per_m_k": {"100 K": 0.332, "150 K": 0.516, "200 K": 0.674, "250 K": 0.806, "300 K": 0.914, "400 K": 1.08, "500 K": 1.19, "600 K": 1.26}}, "dielectric_response": {"method": "Perturbation theory in r²SCAN+rVV10 by our DFT code, on a shifted 2×2×2 mesh, with the ions' part from the harmonic modes at Γ. One soft mode can dominate that part in a cell.", "known_error": "These weren't checked against measurements, and defect levels in a quenched cell's gap can inflate them. In 16 cells the electronic constant was a median 7% above that of a method in VASP, and the static one 11%.", "electronic_dielectric_constant": 4.44, "static_dielectric_constant": 4.64, "mean_born_charges_e": {"C": -0.01, "H": 0.01}}, "notes_on_the_results": {"remarks": ["The cells together hold free molecules, which a real film might lose: 1 C2H6."]}, "run_times": ["r²SCAN+rVV10 relaxation, perturbation theory with a field and Allen–Feldman sums in our DFT code (148 atoms): 737 s on 16 vCPUs (AMD EPYC)."]}